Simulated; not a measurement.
{"formula": "Y4N3", "space_group": "R-3m", "property": "optical response and colour of a metal", "method": {"name": "r²SCAN+rVV10", "program": "dft", "known_error": "In our tests on 21 metals, its reflectance near 633 nm missed the measured one by 4 percentage points in the median, but by 19 to 28 in copper, TiN and AuAl₂, and in an earlier test by 38 in VN."}, "notes": ["The spectrum is that of independent particles, without local fields or spin–orbit coupling. The free electrons' damping isn't calculated, but taken as 0.1 eV. The transitions between bands are smeared by 0.1 eV, and their lifetimes, which would smooth peaks and dips, are left out.", "A reflectance is a flat surface's at normal incidence, and the colour is that of its mirror reflection in daylight. They and ε are means over polarisations. The film is free-standing and has that mean ε, and the sunlight is AM1.5G. The sphere is far smaller than the wavelength, and a value for a range is a mean over photon energy. The dip is the lowest clear local minimum from 390 to 750 nm, and its place is only rough.", "Local fields would change ε most for light polarised perpendicular to its layers.", "The lowest plasmon is taken as the first energy at which ε₁ rises through zero with an ε₂ under 2, or under 5 if that zero is sharp. The strongest peak of energy loss can lie far higher. Over 8 eV ε₁ often grazes zero, so the plasmon can be many eV wide, and another zero could have counted. Its energy hasn't been tested against measurement."], "structure": {"cell": {"a": 3.479, "c": 34.479}, "sites": [["Y", "6c", 0, 0, 0.1189], ["Y", "6c", 0, 0, 0.3727], ["N", "3a", 0, 0, 0], ["N", "6c", 0, 0, 0.2495]], "relaxed_in": "r²SCAN+rVV10", "starting_structure": "a calculated one, made by putting other elements into a structure from the Materials Project or the Crystallography Open Database and relaxing it with the learned potential PET-OMat"}, "values": {"unscreened_plasma_energy_of_free_electrons_eV": 2.86, "least_unscreened_plasma_energy_over_polarisations_eV": 1.32, "polarisation_of_plasmon_and_onset": "across c", "lowest_plasmon_eV": 12.71, "interband_onset_eV": null, "reflectance_percent": {"450 nm": 11, "550 nm": 18, "633 nm": 37, "650 nm": 40}, "permittivity_at_633_nm": {"ε1": -0.98, "ε2": 3.8}, "dip_in_reflectance": {"wavelength_nm": 450, "reflectance_percent": 11}, "interband_ε2": {"0.5 eV": 18, "0.75 eV": 25, "1 eV": 22, "1.25 eV": 19, "1.5 eV": 10, "2 eV": 3.7, "3 eV": 2.1, "5 eV": 4.9}, "plasmonic_quality_−ε1/ε2_at_633_nm": 0.26, "colour_CIELAB": {"L*": 54, "a*": 15, "b*": 18, "C*": 23}, "sunlight_absorbed_by_an_opaque_piece_percent": 57, "daylight_through_a_10_nm_film_percent": 71, "width_of_hyperbolic_range_eV": 0.15, "absorption_of_a_small_sphere_in_water_um2_per_um3": {"400 to 700 nm": 23, "700 to 1350 nm": 13}, "mean_interband_ε2_from_800_to_2500_nm": 20}, "ground_state": {"method": "r²SCAN+rVV10", "program": "dft", "energy_above_hull_meV_per_atom": 20, "magnetic_order": "none"}, "notes_on_the_results": {"notes": ["The free electrons' plasma energy is 2.86 eV (3.4 across c and 1.3 along c). The plasmon is given for light polarised across c, where the crystal conducts best. That polarisation's ε₁ first rises through zero at 1.97 eV, but with an ε₂ of 4.4 that is too damped to count as a plasmon. With such a loss a zero counts only if its width is under a fifth of its energy, and this one's width is more than that energy. The lowest zero that is sharp, or has little loss, is the plasmon at 12.71 eV. By axis, the lowest plasmons are: none under 8 eV (a zero at 1.97 eV is too damped) across c and 2.14 eV (a zero at 0.18 eV is too damped) along c.", "Up to 8 eV, the mean ε₂ of the transitions between bands has local peaks of 25 at 0.8 eV, 6.3 at 4.2 eV and 6.9 at 7.6 eV. For light polarised across c, the ε₂ of the transitions between bands is already over 1 at 0.3 eV, the lowest energy that is looked at, so no onset is given. A clear window, in which it stays under 1 just above the plasmon, is looked for only where the plasmon lies under 5 eV.", "At 633 nm, by axis, ε is −0.06 + 4.3i across c and −2.8 + 2.8i along c. Depending on the polarisation, it reflects 29% across c and 53% along c, a contrast of 24 points.", "Between 0.5 and 5 eV, a small sphere of it in water absorbs with its most prominent peak at 1.96 eV, where its cross-section for each volume is 43 μm² per μm³ and ε is −2.8 + 2.8i for the polarisation that absorbs most. The sphere's plasmon needs ε₁ near −3.5 and a small ε₂.", "From 0.3 eV, the lowest energy that is looked at, to 0.45 eV the crystal is hyperbolic: ε₁ is negative for one polarisation and positive for another, and in both larger in size than ε₂. The loss matters least at 0.31 eV, where ε is −77 + 42i across c and 25 + 19i along c. Its upper end is set by the negative ε₁, and just beyond it ε is −24 + 25i across c."]}, "run_times": {"this_property": ["r²SCAN+rVV10 single point with independent-particle optics (7 atoms, 675 k-points, 57 empty bands): 3.2 min on 4 vCPUs (AMD EPYC)."]}}